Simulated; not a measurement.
{"formula": "Ba4Mg3Au", "space_group": "P4/mmm", "property": "electric field gradients and quadrupole couplings", "method": {"name": "r²SCAN", "program": "dft", "known_error": "These runs use's own PAW data, which differ from the ground state's."}, "notes": ["The gradients are for atoms at rest. Vzz is the tensor's principal value of largest size. A coupling is the size of eQVzz/h, for the isotope's tabulated quadrupole moment Q (Stone, IAEA, INDC(NDS)-0833, 2021). A site's number counts its element's sites in the structure's order.", "Spin–orbit coupling is left out, which can move the gradients at and beside Au. In our tests it moved some heavy elements' by next to nothing, and Bi's in Bi₂Se₃ by over half."], "caution": "Some of these results are doubtful; see the notes after them.", "values": {"sites": {"Ba1": {"Vzz_1e21_V_per_m2": -3.31, "asymmetry": 0.0, "isotope": "137Ba", "quadrupole_coupling_size_MHz": 18.9, "highest_NQR_line_MHz": 9.45}, "Ba2": {"Vzz_1e21_V_per_m2": 2.03, "asymmetry": 0.0, "isotope": "137Ba", "quadrupole_coupling_size_MHz": 11.6, "highest_NQR_line_MHz": 5.8}, "Mg1": {"Vzz_1e21_V_per_m2": 0.01}, "Mg2": {"Vzz_1e21_V_per_m2": 0.07, "asymmetry": 0.0, "isotope": "25Mg", "quadrupole_coupling_size_MHz": 0.323, "highest_NQR_line_MHz": 0.097}, "Au": {"Vzz_1e21_V_per_m2": -7.32, "asymmetry": 0.0, "Vzz_axis": "along c", "isotope": "197Au", "quadrupole_coupling_size_MHz": 96.8, "highest_NQR_line_MHz": 48.4}}}, "structure": {"cell": {"a": 4.196, "c": 17.671}, "sites": [["Ba", "2g", 0, 0, 0.1296], ["Ba", "2g", 0, 0, 0.3938], ["Mg", "1c", 0.5, 0.5, 0], ["Mg", "2h", 0.5, 0.5, 0.2587], ["Au", "1d", 0.5, 0.5, 0.5]], "relaxed_in": "r²SCAN", "starting_structure": "a calculated one from the Alexandria database"}, "ground_state": {"method": "r²SCAN", "program": "dft", "energy_above_hull_meV_per_atom": null, "magnetic_order": "none"}, "notes_on_the_results": {"notes": ["By Löwdin's projections in the DFT code, Au's d orbitals hold 9.73 electrons, and dxy + dx²−y² − (dxz + dyz)/2 − dz² is 0.00, with z along the axis of Vzz. These counts move charge from anions to cations, so they compare only between sites with like neighbours, and to about 0.03 electron. A positive imbalance makes Vzz more positive, but uneven p orbitals, which aren't counted, often outweigh it.", "The gradient at Au is less sure than the known error says. Those of linear gold(I) were 11 to 38% too small, and those of square-planar gold(III) up to 1.9 mm/s off, most of all where the measured one is near zero.", "At Ba1, Ba2, Mg1 and Mg2, a coarser mesh of k-points may change the gradient by up to a quarter, or by 0.04 × 10²¹ V/m² where it is small.", "At Mg1 the asymmetry comes out as 0.00, and 25Mg's coupling and highest NQR line as 0.058 and 0.017 MHz. Only Vzz is given as a value, and it shows only that the gradient is near zero, since in a metal so small a one may be mostly the k-mesh's noise.", "The remaining notes are on the crystal's structure and ground state.", "We don't give the energy above the hull, which is in doubt."]}, "run_times": {"this_property": ["r²SCAN single point with electric field gradients (8 atoms, 1,350 k-points): 46 s on 4 vCPUs (Intel Xeon).", "r²SCAN single point with electric field gradients on a coarser k-mesh as a check (8 atoms, 676 k-points): 1.7 min on 4 vCPUs (Intel Xeon).", "r²SCAN single point (8 atoms, 288 k-points): 25 s on 4 vCPUs (AMD EPYC).", "Together these used 11 vCPU-minutes."]}}